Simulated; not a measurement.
{"formula": "ThH2Se", "space_group": "Pmmn", "property": "band gap", "method": {"name": "HSE06, without phonons or spin–orbit coupling, but for the values that name the coupling", "program": "dft", "known_error": "In our tests on 150 semiconductors to which it gave 1 to 4 eV, HSE06 missed the measured gap by 0.3 eV on average, and was up to about 1 eV too narrow in ionic ones."}, "notes": ["The change that spin–orbit coupling makes to the gap is from HSE06 made self-consistent with it.", "In our tests on 16 gaps under 4 eV, HSE06 with the coupling was 0.2 eV narrower than measured on average, and it can be 1 eV narrower in an ionic crystal.", "Coordinates of k are in the reciprocal axes of the conventional cell."], "structure": {"origin_choice": 2, "cell": {"a": 3.927, "b": 5.888, "c": 5.15}, "sites": [["Th", "2a", 0.25, 0.25, 0.1698], ["H", "4e", 0.25, 0.5529, 0.892], ["Se", "2b", 0.25, 0.75, 0.3793]], "relaxed_in": "r²SCAN", "starting_structure": "a calculated one from the Alexandria database"}, "values": {"band_gap_eV": 2.06, "gap_type": "indirect", "valence_top_at": "zone-boundary point k = (0, 0, 0.5)", "conduction_bottom_at": "Γ", "least_direct_gap_eV": 2.29, "least_direct_gap_at": "zone-boundary point k = (0, 0, 0.5)", "band_gap_with_spin_orbit_eV": 1.96, "least_direct_gap_with_spin_orbit_eV": 2.14}, "ground_state": {"method": "r²SCAN", "program": "dft", "energy_above_hull_meV_per_atom": 0, "band_gap_eV": 1.78, "band_gap_with_spin_orbit_eV": 1.69, "magnetic_order": "none"}, "run_times": {"this_property": ["HSE06 single point with band energies, 2 runs (8 atoms): 11 s (54 k-points, bands at 1 k-point) and 13 s (72 k-points, bands at 3 k-points) on 16 vCPUs (Intel Xeon).", "HSE06+SOC single point with band energies (8 atoms, 54 k-points, bands at 1 k-point): 24 s on 16 vCPUs (AMD EPYC).", "Together these used 13 vCPU-minutes."]}}